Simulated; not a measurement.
{"series": "Scattering at Cu3Al(100), with roughness on the atoms' scale", "what_changes": "the roughness", "about": "These values are gathered from the members' own records, and the series may have further members that aren't given here. A pair of members is compared in the methods that have both. The methods disagree on it if two put it in opposite orders, each by more than any stated margin, and it's otherwise too close to tell if one is within that margin. Signs are counted likewise. A percentage is null where the mean size is within the margin. Agreement between methods doesn't show that they're right.", "quantities": [{"quantity": "drift_lost", "methods_and_checks": ["Plane-wave PAW DFT in the DFT code gave the probabilities with which the face reflects each Bloch state at the Fermi level of a half-infinite crystal into each other one. Boltzmann's equation then gave what that costs a current along the face, with the crystal's own band velocities and one mean free path for all states. Nothing is fitted. Structures were relaxed in r²SCAN (with rVV10 under a sheet), in cells about 1 nm wide, but for steps and ordered layers. A learned potential first relaxed any defects and roughness, and annealed or melted any cover that was laid at random, which may have ordered. All methods share those structures. Faces and their endings were chosen by their geometry, and not by their energies. drift_lost is 0 for a face that keeps every electron's velocity along it, and 1 for a diffuse one, and it passes 1 where electrons are turned back. One minus it is the specularity that gives a thick film the same resistivity under Fuchs' boundary condition on this crystal's own Fermi surface. That isn't the one that the free-electron formula would fit, nor the share that keeps its wavevector. The added resistivity times the thickness is for one such face on a film that is much thicker than the mean free path, and doesn't depend on that path. Both are means over the current's directions in the face, unless one is named. A point defect's cross-section is the rise in drift_lost over the flat bare face's, times the area for each defect. The atoms are frozen. Left out are roughness on scales beyond the cell, any conduction by surface states or by a covering layer itself, collisions while an electron lingers at the face, and a thin film's own quantised bands. This method missed its lab check. The main method differed from 14 measured rises in resistivity of thin single-crystal films, of 6 elemental metals, by a factor of 1.8 on average (all too low), with a guessed roughness or cover and the other face diffuse. In the one magnet it was over fourfold too low. It differed from 12 measured effects of covering or roughening a face by a factor of 2.0 on average, and on differences between one metal's covers did hardly better than predicting none. Nearly all of those measurements are from one laboratory. No compound has a firm check. Earlier calculations of scattering at faces missed too. For adsorbates in eight small cells, a cutoff of 570 eV, a thicker slab and a denser self-consistent mesh each moved drift_lost by at most 1.5%, four times the summed k-points by at most 3% (but one bare face's by 7%), and a deeper and finer relaxation by at most 6%. Cells 1.5 times as wide moved it by at most 3% for four rough faces and by +13% for an oxidised one, and raised four lone adsorbates' cross-sections by 0 to 23%. A smearing of 0.2 eV can itself change a face's reflections. Quantum wave packets, in tight-binding models fitted to DFT, were run on wide unrelaxed films 4 to 10 nm thick, with a lifetime of 15 fs. Their rise over the bulk's resistivity was the following multiple of this model's for the same finite film: 1.07 to 1.4 for rough Cu(111) and Cu(100), 1.4 to 1.6 for rough Rh(111), 1.6 to 2.4 for rough Mo(100), 0.8 to 0.9 for flat Cu(111), 1.2 to 1.3 for flat Rh(111), and 1.6 to 1.9 for flat Mo(100). On flat Cu(100) they gave a rise of 2 to 4%, where this model gives under 0.5%."], "members": [{"member": "flat and bare", "r²SCAN": 0.105, "LAK": 0.104}, {"member": "half of a further layer, on random sites", "note": "A whole layer of the conductor is 2.09 Å thick.", "r²SCAN": 0.694, "PBEsol": 0.687, "LAK": 0.685}, {"member": "half of a further layer, as a strip between two straight steps", "note": "A whole layer of the conductor is 2.09 Å thick. Its steps are about 15.4 Å apart.", "r²SCAN": 0.436, "PBEsol": 0.44, "LAK": 0.427}]}]}